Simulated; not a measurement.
{"formula": "C18H32CdN6O6S2", "space_group": "P-1", "property": "band gap", "method": {"name": "HSE06, without phonons or spin–orbit coupling, but for the values that name the coupling", "program": "dft", "known_error": ""}, "notes": ["Coordinates of k are in the reciprocal axes of the conventional cell."], "structure": {"cell": {"a": 7.975, "b": 8.375, "c": 10.065, "alpha": 111.55, "beta": 91.29, "gamma": 115.15}, "sites": [["N", "2i", 0.031, 0.7392, 0.0199], ["N", "2i", 0.1218, 0.1111, 0.2533], ["N", "2i", 0.276, 0.0813, 0.8965], ["H", "2i", -0.0097, 0.8163, 0.5548], ["H", "2i", 0.0262, 0.7301, 0.6835], ["H", "2i", 0.0863, 0.3495, 0.9555], ["H", "2i", 0.0513, 0.8806, 0.3154], ["H", "2i", 0.0531, 0.6544, 0.927], ["H", "2i", 0.2412, 0.2389, 0.2841], ["H", "2i", 0.2173, 0.1555, 0.7314], ["H", "2i", 0.2266, 0.7338, 0.1645], ["H", "2i", 0.233, 0.672, 0.3516], ["H", "2i", 0.2365, 0.6329, 0.5801], ["H", "2i", 0.2955, 0.0453, 0.3647], ["H", "2i", 0.3206, 0.9227, 0.1063], ["H", "2i", 0.3207, -0.0003, 0.6782], ["H", "2i", 0.3381, 0.0013, 0.9069], ["H", "2i", 0.3754, 0.2231, 0.9482], ["H", "2i", 0.4353, 0.5849, 0.1818], ["Cd", "1a", 0, 0, 0], ["C", "2i", 0.0242, 0.8545, 0.6723], ["C", "2i", 0.1677, 0.97, 0.2783], ["C", "2i", 0.1972, 0.8377, 0.1402], ["C", "2i", 0.2187, 0.0303, 0.7408], ["C", "2i", 0.3273, 0.5987, 0.509], ["C", "2i", 0.3264, 0.6212, 0.3808], ["C", "2i", 0.4413, 0.5246, 0.548], ["C", "2i", 0.4397, 0.5719, 0.285], ["C", "2i", 0.4457, 0.4978, 0.6797], ["O", "2i", 0.1158, 0.4669, 0.7342], ["O", "2i", 0.3494, 0.5237, 0.9286], ["O", "2i", 0.3971, 0.7818, 0.8515], ["S", "2i", 0.3155, 0.5729, 0.8089]], "relaxed_in": "r²SCAN+rVV10", "starting_structure": "a measured one from the Crystallography Open Database"}, "values": {"band_gap_eV": 3.84, "gap_type": "indirect", "valence_top_at": "zone-boundary point k = (0, 0.5, 0)", "conduction_bottom_at": "zone-boundary point k = (0, 0, 0.5)", "least_direct_gap_eV": 3.87, "least_direct_gap_at": "zone-boundary point k = (0, 0.5, 0)", "band_gap_with_spin_orbit_eV": 3.83}, "ground_state": {"method": "r²SCAN+rVV10", "program": "dft", "energy_above_hull_meV_per_atom": 156, "band_gap_eV": 2.82, "magnetic_order": "none"}, "notes_on_the_results": {"notes": ["The gap with spin–orbit coupling is HSE06's, less the 0.01 eV that the coupling takes from the gap in r²SCAN on this structure.", "The remaining notes are on the crystal's structure and ground state.", "Its volume ends 6% smaller than in the measured structure from which it began. The calculation leaves out thermal and zero-point expansion."]}, "run_times": {"this_property": ["HSE06 single point with band energies (65 atoms, 3×3×3 k-mesh, bands at 7 k-points): 52 s on 32 vCPUs (Intel Xeon).", "r²SCAN single point, 2 runs (65 atoms): 12 s (3×3×3 k-mesh) and 25 s (80 k-points) on 16 vCPUs (Intel Xeon).", "r²SCAN single point with band energies, 2 runs (65 atoms, 3×3×3 k-mesh): 31 s (bands at 94 k-points) and 44 s (bands at 67 k-points) on 16 vCPUs (Intel Xeon).", "r²SCAN+SOC single point with band energies (65 atoms, 3×3×3 k-mesh, with a search for the band edges over many further k-points): 31 s on 16 vCPUs (Intel Xeon).", "Together these used 66 vCPU-minutes.", "Of these, the runs added for a study of the band edges with spin–orbit coupling (methods run: r²SCAN, r²SCAN+SOC) used 38 vCPU-minutes.", "A calculation may also rest on runs that weren't added for it."]}}